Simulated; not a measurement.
{"formula": "LaFe4Al8", "space_group": "I4/mmm", "property": "surface energy and work function", "of": {"face": "(1 0 0)", "terminations": ["Al, with Al at 0.67 Å and 4 Fe at 0.85 Å beneath it as cut", "LaAl4, with Al at 1.37 Å beneath it as cut"]}, "method": {"name": "r²SCAN on a slab", "program": "dft", "known_error": "In our r²SCAN tests on four faces of Fe and Ni, work functions were 0.25 to 1.0 eV too low, and Fe's mean surface energy matched measurement; other magnets' are untested."}, "notes": ["The slab was started in the crystal's magnetic order, and no other was tried at the face.", "The surface stress is rough: in our test on one face of a metal, it went from 0.8 to 1.9 N/m with the mesh and the thickness.", "The moments are sizes, for each element's outermost atoms, however deep those lie. Each is within a sphere whose radius is about 0.4 of its atom's shortest bond, so a change in that bond at the face changes the value by that alone.", "The cut breaks 24.7 Al–Al (2.75 to 3.16 Å), 17.9 Fe–Al (2.56 to 2.70 Å), 9.0 La–Fe (3.39 Å) and 6.7 La–Al (3.08 to 3.23 Å) bonds per nm², for the two new faces together.", "The slab's two sides differ, so its energy and stress are their means, and any pair of numbers is in the order of the terminations.", "The slab is bare and stoichiometric. A learned potential (PET-OMat) chose its cut and starting positions, from which r²SCAN relaxed it, with its middle held. A reconstruction may have been missed, and no other thickness was tried.", "The remaining notes are on the crystal's structure and ground state.", "r²SCAN can give a metal moments that are too large, or that the real one lacks, and can choose the wrong order."], "structure": {"cell": {"a": 8.901, "c": 5.015}, "sites": [["La", "2a", 0, 0, 0], ["Fe", "8f", 0.25, 0.25, 0.25], ["Al", "8i", 0.3468, 0, 0], ["Al", "8j", 0.2712, 0.5, 0]], "relaxed_in": "r²SCAN", "starting_structure": "a calculated one from the Materials Project", "slab": {"atoms": 52, "thickness_A": 17.8, "surface_cell": {"a": 5.01, "b": 8.89, "gamma": 90.0}}}, "values": {"mean_surface_energy_J_per_m2": 1.52, "work_function_eV": [4.46, 3.92], "mean_tensile_surface_stress_averaged_over_directions_N_per_m": 1.3, "outer_atoms_move_out_from_slab_middle_A": [{"Al": -0.03}, {"La": 0.21, "Al": {"least": -0.12, "greatest": -0.01}}], "moment_within_spheres_of_topmost_atoms_μB": [{"Fe": 2.63}, {"Fe": 2.22}], "their_moment_within_spheres_in_the_crystal_μB": [{"Fe": 2.22}, {"Fe": 2.22}]}, "ground_state": {"method": "r²SCAN", "program": "dft", "energy_above_hull_meV_per_atom": 0, "magnetic_order": "antiferromagnetic"}, "run_times": {"this_property": ["The learned potential PET-OMat, first guess at the structure, which DFT may not use (26 atoms): 8 s on 4 vCPUs (AMD EPYC).", "The learned potential PET-OMat, screening and relaxations of candidate slabs, 4 runs: from 50 s (at most 96 atoms, 1 face) to 3.0 min (at most 183 atoms, 6 faces) on 16 vCPUs (AMD EPYC), summing to 6.6 min.", "r²SCAN relaxation in a fixed cell, 5 runs (spin-polarised, cell with vacuum): from 3.1 min (52 atoms, 24 k-points, 6 steps) to 6.3 min (78 atoms, 20 k-points, 5 steps) on 16 vCPUs (AMD EPYC), summing to 25 min.", "r²SCAN single point, 8 runs (spin-polarised): from 47 s (26 atoms, 616 k-points) to 4.3 min (52 atoms, 55 k-points, cell with vacuum) on 16 vCPUs (AMD EPYC), summing to 22 min.", "Together these used 14 vCPU-hours.", "These runs were for 5 cuts of its faces together."]}}